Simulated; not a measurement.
{"formula": "RbLaW2O8", "space_group": "C2/m", "property": "point defect", "of": {"defect": "W vacancy", "site": ["W", "4i", 0.3024, 0, 0.0672]}, "method": {"name": "HSE06 supercell at one k-point, with the atoms held where r²SCAN left them after a search in PBEsol, and corrected for its size", "program": "VASP 6.6.1, with our DFT code for the band gap and the permittivities, and pydefect 0.10.1 for the correction"}, "notes": ["Each charge's spin was chosen at a k-point that splits degenerate levels, and in PBEsol unless another came close there, so a higher one may be the true one. Only the nearest neighbours are listed, so longer bonds may be left out.", "In such a compound of W, HSE06's gap may be too wide as well as too narrow, and the levels' depths err with it.", "The remaining notes are on the crystal's structure and ground state.", "In a wide-gap oxide of Ti, V, Nb, Ta, Mo or W, the gap in r²SCAN is typically 0 to 15% below the measured edge of absorption, by our tests."], "caution": "Some of these results are doubtful; see the notes after them.", "structure": {"cell": {"a": 10.39, "b": 10.941, "c": 7.682, "beta": 126.03}, "sites": [["Rb", "4i", 0.1853, 0, 0.5322], ["La", "4g", 0, 0.1973, 0], ["W", "4h", 0, 0.3369, 0.5], ["W", "4i", 0.3024, 0, 0.0672], ["O", "4i", 0.0836, 0, 0.9084], ["O", "4i", 0.4859, 0, 0.6547], ["O", "8j", 0.0438, 0.2389, 0.3571], ["O", "8j", 0.1667, 0.3745, 0.0519], ["O", "8j", 0.2154, 0.3743, 0.7307]], "relaxed_in": "r²SCAN", "starting_structure": "a measured one from the Crystallography Open Database"}, "values": {"host_band_gap_eV": 5.2, "stable_charges": null, "transition_levels": [{"charges": "+3/+1", "above_valence_band_eV": null, "below_conduction_band_eV": null}, {"charges": "+1/-1", "above_valence_band_eV": null, "below_conduction_band_eV": null}, {"charges": "-1/-3", "above_valence_band_eV": null, "below_conduction_band_eV": null}, {"charges": "-3/-6", "above_valence_band_eV": 4.16, "below_conduction_band_eV": 1.04}]}, "ground_state": {"method": "r²SCAN", "program": "our DFT code", "energy_above_hull_meV_per_atom": 0, "magnetic_order": "none"}, "notes_on_the_results": {"notes": ["Charges from +4 to −6 were calculated, in a supercell of 96 atoms whose images lie 10.9 Å apart. There, at one mean-value k-point, away from Γ, VASP relaxed 95 defect structures with PBEsol, and then, with r²SCAN, the best at each charge that the defect held. A relaxation stops, often at its first step in the second functional, once it is predicted to gain under 4 meV more in the first or 8 meV in the second, and that gain is counted. One that runs out of steps may have up to 50 meV left. The size correction (after Kumagai and Oba) uses a static permittivity of 12.3 to 14.2 by axis. Of two sites it is on the one that is lowest at a charge of −6, by 1.10 eV in PBEsol. Its other charges were started only there, and on another site its levels may differ.", "VASP then ran HSE06 on eleven of the defect's structures and on the perfect cell, with the atoms held. Those are the states that were stable in r²SCAN or might become so, and the hybrid hasn't tested any other charge. The valence-band top is the perfect cell's highest level, moved by r²SCAN's step from its k-point to the true top, and the gap of 5.2 eV is HSE06's by our DFT code. These values leave out spin–orbit coupling, which narrows the ground state's gap by 0.08 eV.", "The study in r²SCAN has these doubts. The closed shell at a charge of +2 came out unstable beside a stable open one, from whose structure it wasn't started. So a lower form or spin of it may have been missed, and its energy and levels aren't settled. The closed shell at a charge of 0 came out unstable beside a stable open one, from whose structure it wasn't started. So a lower form or spin of it may have been missed, and its energy and levels aren't settled. That charge may be the lowest in mid-gap, so the energy there isn't settled. With the Fermi level at the conduction-band bottom, La on W's site and a distant vacancy of La together may cost less, so there this vacancy may turn into such a pair. The hybrid ran only on its structures, so a level beside a charge of +2 and 0 isn't settled here either.", "At a charge of −2 its lowest structure was run only without spin, between two states that have spin. So a lower state there may have been missed, and the level that skips it isn't settled.", "A hybrid can put a charge's structures and spins in another order than r²SCAN does, and tends to favour bonds between anions. So any other one that r²SCAN had relaxed was to be repeated too, if by r²SCAN's differences of energy it would come within 0.2 eV of being stable in HSE06, or within 0.8 eV where it has more such bonds than r²SCAN's choice. That added four runs, at a charge of +3, +1 and −2. For the charge of −2, a state with one more such bond and no unpaired electron lies 0.19 eV below the first one that HSE06 ran, and takes its place. r²SCAN had put it about as low as its own choice.", "As the Fermi level rises through the gap, the defect's charge seems to go from +3 to +1, then −1, then −3, then −6. (+3/+1) isn't settled, and came out 0.59 eV above the valence-band top and 4.61 eV below the conduction-band bottom. It takes more than one electron at once (negative U), and there the charge +2 lies 0.86 eV higher. (+1/−1) isn't settled, and came out 2.15 eV above the valence-band top and 3.05 eV below the conduction-band bottom. It takes more than one electron at once (negative U), and there the charge 0 lies 0.21 eV higher. (−1/−3) isn't settled, and came out 3.09 eV above the valence-band top and 2.11 eV below the conduction-band bottom. It takes more than one electron at once, but there the charge −2 lies 0.06 eV higher, so near that a negative U isn't shown. (−3/−6) lies 4.16 eV above the valence-band top and 1.04 eV below the conduction-band bottom. It takes more than one electron at once (negative U), and there the charge −4 lies 0.15 eV higher and −5 lies 0.32 eV higher.", "At a charge of −6, its 6 nearest O (at first 1.78 to 2.16 Å away) move about 0.35 Å outwards. At a charge of −3, with one unpaired electron and 95% of the atoms' spin on two O, one O atom nearby moves 2.4 Å, into the empty site, and then has 1 O at 1.37 Å. At a charge of −1, with one unpaired electron and 96% of the atoms' spin on three O, one O atom nearby moves 1.8 Å, into the empty site, and then has 2 O at 1.37 to 1.39 Å. At a charge of +1, with three unpaired electrons and 82% of the atoms' spin on three O, one O atom nearby moves 1.6 Å, and then has 1 O at 1.24 Å, while one other O atom moves 1.4 Å, and 4 atoms have between them formed 2 O–O bonds of 1.24 to 1.32 Å. At a charge of +3, with one unpaired electron and 84% of the atoms' spin on three O, one O atom nearby moves 2.2 Å, into the empty site, and then has 1 O at 1.24 Å, and 6 atoms have between them formed 3 O–O bonds of 1.24 to 1.47 Å.", "At a charge of −3, HSE06 leaves a force of 2.0 eV/Å, net of any in the perfect cell, on an atom, so that state might gain up to some tenths of an eV by relaxing.", "At a charge of +4 and −2 at least one starting structure didn't settle, or rearranged the whole cell, and is left out. At a charge of −4 or above, the vacancy's holes can bond the anions around it in many ways. So further starting structures brought those anions together, or moved one towards the empty site. The most promising new structures, if any, were also relaxed in r²SCAN, and count where it finds them clearly lower. A still lower one isn't ruled out. At a charge of −6 the correction for the cell's size is 4.6 eV. It takes the charge as a point, and hasn't been tested here at so high a charge, so what rests on that state is less sure than usual.", "Another form of this crystal is 2 meV per atom lower, so this one may be unstable to a distortion that this supercell can't hold."], "on_the_method": {"known_error": "This sort of defect wasn't checked systematically, but donors' levels deeper than 0.1 eV were 0.3 eV from measured ones on average, and anion vacancies' 0.5 eV."}}, "run_times": {"this_property": ["Our DFT code, r²SCAN single point (24 atoms, 3×3×3 k-mesh): 12 s on 4 vCPUs (Intel Xeon 6975P-C).", "Our DFT code, HSE06 single point with band energies (24 atoms, 16 k-points, bands at 4 k-points): 57 s on 16 vCPUs (AMD EPYC).", "Our DFT code, r²SCAN single point with band energies (24 atoms, 60 k-points, bands at 4 k-points): 9 s on 16 vCPUs (Intel Xeon).", "Our DFT code, r²SCAN DFPT Γ-point phonons, permittivity and Born charges with their ground state (24 atoms, 3×3×3 k-mesh, further k-points of its own for the field's response): 6 s on one H100 GPU.", "pydefect, finite-size charge corrections, 111 runs: 2 to 4 s each on 4 vCPUs, summing to 4.5 min.", "Its runs, timed or not, include those on the perfect crystal, and the semilocal search for the defect's structures."]}}